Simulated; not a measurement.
{"formula": "Y6Pd2Ag", "space_group": "Immm", "property": "vacancy", "of": {"defect": "Pd vacancy", "site": ["Pd", "4i", 0, 0, 0.3674], "charge": 0}, "method": {"name": "r²SCAN supercell, relaxed in a fixed cell", "program": "dft", "known_error": "In 25 pure metals the vacancy's energy was 0.3 eV from the measured one on average and up to 1.1 eV off; no alloy or metallic compound was checked, and of magnetic compounds only two oxides, whose O vacancies were 0.3 and 0.9 eV too high."}, "notes": ["It is in a supercell of 54 atoms that repeats every 9.7 Å.", "In the compound the chemical potential of Pd is at most its element's, and wherever it is lower, the vacancy costs less by as much.", "An element's sites are numbered in the order in which the structure lists them."], "caution": "Some of these results are doubtful; see the notes after them.", "structure": {"cell": {"a": 9.47, "b": 9.743, "c": 10.259}, "sites": [["Y", "8l", 0, 0.31, 0.2391], ["Y", "8m", 0.1992, 0, 0.1705], ["Y", "8n", 0.2852, 0.321, 0], ["Pd", "4g", 0, 0.1579, 0], ["Pd", "4i", 0, 0, 0.3674], ["Ag", "2b", 0, 0.5, 0.5], ["Ag", "2d", 0.5, 0, 0.5]], "relaxed_in": "r²SCAN", "starting_structure": "a calculated one from the Alexandria database"}, "values": {"formation_energy_with_its_atom_put_in_its_element_eV": 2.19, "the_same_with_no_atom_moved_eV": 2.37, "element_as": "fcc Pd (space group Fm-3m, ferromagnetic in r²SCAN, unlike the real metal; the moments lower that metal by about 10 meV per Pd atom)", "change_of_net_moment_muB": null}, "ground_state": {"method": "r²SCAN", "program": "dft", "energy_above_hull_meV_per_atom": 20, "magnetic_order": "none"}, "notes_on_the_results": {"notes": ["Of the sites that DFT relaxed, the cheapest is Pd2.", "Relaxing moves the nearest atoms: 1 Pd by 0.35 Å inwards; 6 Y by 0.01 Å inwards on average.", "A learned potential (PET-OMat) gave DFT its first guesses, and found no other low minimum by pushing the atoms around this vacancy. From the undistorted crystal, DFT reached the same energy. Also relaxed: Pd1, 0.19 eV higher (its largest move is Y's 0.10 Å). That comparison is only on the relaxation's coarser k-points.", "It came out with a moment of 0.6 μB, which isn't settled, since r²SCAN gives false moments to some non-magnetic metals."]}, "run_times": {"this_property": ["The learned potential PET-OMat, relaxations of a supercell with a vacancy (53 atoms, 2 defect positions): 37 s on 16 vCPUs (AMD EPYC).", "r²SCAN relaxation in a fixed cell, 6 runs (15 k-points): from 32 s (53 atoms, 5 steps) to 3.1 min (53 atoms, spin-polarised, 2 steps) on 16 vCPUs, summing to 7.8 min.", "r²SCAN single point, 11 runs: from 30 s (53 atoms, 15 k-points) to 8.2 min (53 atoms, 120 k-points, spin-polarised) on 16 vCPUs, summing to 46 min.", "r²SCAN single point (18 atoms, 45 k-points): 18 s on 4 vCPUs (Intel Xeon).", "Together these used 15 vCPU-hours.", "Its runs, timed or not, include those on the perfect crystal, but not any shared ones behind its element's energy."]}}